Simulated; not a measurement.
{"formula": "C18H16N2O6", "space_group": "P-1", "property": "effective masses", "method": {"name": "r²SCAN+rVV10 without spin–orbit coupling or phonons, as the bare bands' conductivity masses, averaged over each edge's carriers at 300 K", "program": "The DFT code and BoltzTraP2 26.3.1", "known_error": "We have no test on crystals of molecules or on bands as narrow as its electrons', whose masses depend strongly on the functional, and whose real carriers often hop as small polarons."}, "notes": ["A carrier's mass is the harmonic mean over directions.", "The distance to the next band is the least at one k-point, among the states within 0.1 eV of the edge.", "A density-of-states mass gives the effective density of states at 300 K, and can lie under the conductivity mass where a band isn't parabolic.", "Values are capped at 50 mₑ. A heavier mass is only rough, and the interpolation's noise can make it far too light.", "Coordinates of k are in the reciprocal axes of the conventional cell.", "The remaining notes are on the crystal's structure and ground state.", "In a crystal of molecules, the gap in r²SCAN+rVV10 was typically 35 to 45% narrower than by G₀W₀ in our tests."], "values": {"electron_mass_mₑ": 8.3, "electron_masses_by_direction_mₑ": {"at 19° from the normal to the bc plane": 4.1, "at 17° from b": 8.7, "normal to the ab plane": "over 50"}, "electron_density_of_states_mass_mₑ": 7.2, "effective_density_of_conduction_states_at_300_K_per_cm3": 4.9e+20, "conduction_bottom_at": "Γ", "distance_to_the_next_conduction_band_eV": 0.94, "hole_mass_mₑ": 2.6, "hole_masses_by_direction_mₑ": {"at 28° from [011]": 1.2, "at 4° from [01−1]": 2.8, "normal to the bc plane": "over 50"}, "hole_density_of_states_mass_mₑ": 5.0, "effective_density_of_valence_states_at_300_K_per_cm3": 2.8e+20, "valence_top_at": "zone-boundary point k = (0, 0, 0.5)", "distance_to_the_next_valence_band_eV": 0.21}, "structure": {"cell": {"a": 5.89, "b": 6.719, "c": 10.312, "alpha": 102.06, "beta": 97.59, "gamma": 100.3}, "sites": [["C", "2i", -0.0002, 0.168, 0.096], ["C", "2i", 0.1938, 0.9964, 0.9467], ["C", "2i", 0.2222, 0.2427, 0.6964], ["C", "2i", 0.2365, 0.0417, 0.6375], ["C", "2i", 0.3586, 0.8874, 0.2558], ["C", "2i", 0.373, 0.6886, 0.1925], ["C", "2i", 0.4167, 0.3791, 0.7832], ["C", "2i", 0.4469, 0.9746, 0.6596], ["C", "2i", 0.4693, 0.7644, 0.5947], ["H", "2i", 0.0016, 0.6981, 0.8249], ["H", "2i", 0.0624, 0.2982, 0.6759], ["H", "2i", 0.0841, 0.9337, 0.5743], ["H", "2i", 0.1956, 0.9392, 0.2406], ["H", "2i", 0.2233, 0.5847, 0.1238], ["H", "2i", 0.3082, 0.5067, 0.4716], ["H", "2i", 0.3505, 0.9932, 0.9025], ["H", "2i", 0.4502, 0.341, 0.1108], ["O", "2i", 0.2765, 0.645, 0.5182], ["O", "2i", 0.343, 0.2935, 0.3889], ["O", "2i", 0.3933, 0.5703, 0.8413], ["N", "2i", 0.1933, 0.164, 0.0423]], "relaxed_in": "r²SCAN+rVV10", "starting_structure": "a measured one from the Crystallography Open Database"}, "ground_state": {"method": "r²SCAN+rVV10", "program": "dft", "energy_above_hull_meV_per_atom": 201, "magnetic_order": "none"}, "notes_on_the_results": {"notes": ["The conduction band comes within 0.02 eV of its bottom at the zone-boundary point k = (0, 0, 0.5) too.", "Electrons, whose edge lies at Γ: 4.11 mₑ at 19° from the normal to the bc plane, 8.69 at 17° from b and 650 normal to the ab plane, with a harmonic mean of 8.34. Their band comes within 0.02 eV of that edge at the zone-boundary point k = (0, 0, 0.5), where the gap counts as direct. Their density-of-states mass, with all bands and valleys, is 7.23 mₑ. At the edge's own wavevector, the next band lies 1.13 eV higher. Among the states within 0.1 eV of the edge, that vertical distance falls to about 0.94 eV.", "Holes, whose edge lies at the zone-boundary point k = (0, 0, 0.5): 1.23 mₑ at 28° from [011], 2.78 at 4° from [01−1] and 400 normal to the bc plane, with a harmonic mean of 2.55. Their density-of-states mass, with all bands and valleys, is 4.98 mₑ. At the edge's own wavevector, the next band lies 0.41 eV lower. Among the states within 0.1 eV of the edge, that vertical distance falls to about 0.21 eV.", "The remaining notes are on the crystal's structure and ground state.", "Its volume ends 5% smaller than in the measured structure from which it began. The calculation leaves out thermal and zero-point expansion."]}, "run_times": {"this_property": ["r²SCAN+rVV10 single point with band energies, 5 runs (42 atoms, 24 k-points): from 15 s (bands at 71 k-points) to 23 s (bands at 320 k-points) on 16 vCPUs (AMD EPYC), summing to 92 s.", "BoltzTraP2, band interpolation and Boltzmann transport (42 atoms, 3 bands, 598 irreducible k-points): 6 s on 4 vCPUs (Intel Xeon).", "Together these used 25 vCPU-minutes."]}}